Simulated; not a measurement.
{"series": "Binding of C₃H₁₀N₂, to give M(III) with 1 × 1,3-diaminopropane, at a net charge of +3", "what_changes": "the element M", "about": "These values are gathered from the members' own records, and the series may have further members that aren't given here. A pair of members is compared in the methods that have both. The methods disagree on it if two put it in opposite orders, each by more than any stated margin, and it's otherwise too close to tell if one is within that margin. Signs are counted likewise. A percentage is null where the mean size is within the margin. Agreement between methods doesn't show that they're right.", "quantities": [{"quantity": "log₁₀ K of binding, with 12 outer waters", "methods_and_checks": ["Single points in def2-TZVPD and SMD water, with any CCSD(T) in a local approximation (DLPNO) and near its basis limit, on B3LYP-D4's structures and vibrations of the lowest forms that a learned potential proposed, at 25 °C. Any CCSD(T) has ωB97M-V's outer waters. All methods share their arrangements, which scatter by about 6 kJ/mol a solute, so small differences between members may be chance. Against 553 binding constants that were measured, or follow from measured constants, ωB97M-V's values with 12 outer waters were 2.5 powers of ten off on average (50% of their mean size), with a mean error of +1.8. The other methods' average misses were: PBE0-D3(BJ) 3.3, r²SCAN-D4 2.9, CCSD(T) 2.5 (on 131). Between like-charged cases that differ only in the ion or the ligand, the 2741 changes were off by 67% of their measured mean size, and 92% of the 1754 of a power of ten or more had the right sign. Within one oxidation state, the 2708 changes were off by 67% of their measured mean size, and 92% of the 1736 of a power of ten or more had the right sign. The check of ωB97M-V, whose marks were 2 powers of ten, 50% and 85%, was missed."], "members": [{"member": "Fe", "note": "[Fe(H₂O)₆]³⁺ + C₃H₁₀N₂ ⇌ [Fe(C₃H₁₁N₂)(OH)(H₂O)₄]³⁺ + H₂O.", "ωB97M-V": 9.1, "PBE0-D3(BJ)": 9.3, "r²SCAN-D4": 9.5}, {"member": "Ga", "note": "[Ga(H₂O)₆]³⁺ + C₃H₁₀N₂ ⇌ [Ga(C₃H₁₀N₂)(H₂O)₄]³⁺ + 2 H₂O.", "ωB97M-V": 10.0, "PBE0-D3(BJ)": 10.8, "r²SCAN-D4": 9.4, "CCSD(T)": 11.6}, {"member": "Ru", "note": "[Ru(H₂O)₆]³⁺ + C₃H₁₀N₂ ⇌ [Ru(C₃H₁₀N₂)(H₂O)₄]³⁺ + 2 H₂O.", "ωB97M-V": 21.4, "PBE0-D3(BJ)": 23.2, "r²SCAN-D4": 21.0}, {"member": "In", "note": "[In(H₂O)₆]³⁺ + C₃H₁₀N₂ ⇌ [In(C₃H₁₁N₂)(OH)(H₂O)₄]³⁺ + H₂O.", "ωB97M-V": 12.2, "PBE0-D3(BJ)": 13.1, "r²SCAN-D4": 12.2, "CCSD(T)": 12.8}], "agreement": {"margin": 0.5, "all methods": {"on_each_member's_sign": {"agree": 4, "disagree": 0}, "on_each_pair's_order": {"agree": 5, "disagree": 0, "too_close_to_tell": 1}}, "PBE0-D3(BJ) against ωB97M-V": {"on_each_member's_sign": {"agree": 4, "disagree": 0}, "on_each_pair's_order": {"agree": 6, "disagree": 0}, "mean_difference": 0.925, "mean_absolute_difference_as_percent_of_the_mean_size": 7.0, "mean_absolute_difference_in_changes_between_members_as_percent_of_their_mean_size": 12.5}, "r²SCAN-D4 against ωB97M-V": {"on_each_member's_sign": {"agree": 4, "disagree": 0}, "on_each_pair's_order": {"agree": 5, "disagree": 0, "too_close_to_tell": 1}, "mean_difference": -0.15, "mean_absolute_difference_as_percent_of_the_mean_size": 2.7, "mean_absolute_difference_in_changes_between_members_as_percent_of_their_mean_size": 8.7}, "CCSD(T) against ωB97M-V": {"on_each_member's_sign": {"agree": 2, "disagree": 0}, "on_each_pair's_order": {"agree": 1, "disagree": 0}, "mean_difference": 1.1, "mean_absolute_difference_as_percent_of_the_mean_size": 9.9, "mean_absolute_difference_in_changes_between_members_as_percent_of_their_mean_size": 45.5}}}, {"quantity": "log₁₀ K of binding, with no outer waters", "methods_and_checks": ["Single points in def2-TZVPD and SMD water, with any CCSD(T) in a local approximation (DLPNO) and near its basis limit, on B3LYP-D4's structures and vibrations of the lowest forms that a learned potential proposed, at 25 °C. Each species' form was chosen by ωB97M-V, allowing for outer waters, and so needn't be its lowest without them, or in another method. Against 553 binding constants that were measured, or follow from measured constants, ωB97M-V's values with no outer waters were 9.3 powers of ten off on average (185% of their mean size), with a mean error of +9.3. The other methods' average misses were: PBE0-D3(BJ) 10.0, r²SCAN-D4 10.1, LC-ωPBE-D3(BJ) 10.4, CCSD(T) 9.1 (on 188). Between like-charged cases that differ only in the ion or the ligand, the 2741 changes were off by 121% of their measured mean size, and 93% of the 1754 of a power of ten or more had the right sign. Within one oxidation state, the 2708 changes were off by 120% of their measured mean size, and 93% of the 1736 of a power of ten or more had the right sign. The check of ωB97M-V, whose marks were 2 powers of ten, 50% and 85%, was missed."], "members": [{"member": "Fe", "note": "[Fe(H₂O)₆]³⁺ + C₃H₁₀N₂ ⇌ [Fe(C₃H₁₁N₂)(OH)(H₂O)₄]³⁺ + H₂O.", "ωB97M-V": 19.4, "PBE0-D3(BJ)": 21.0, "r²SCAN-D4": 21.5, "LC-ωPBE-D3(BJ)": 22.2}, {"member": "Ga", "note": "[Ga(H₂O)₆]³⁺ + C₃H₁₀N₂ ⇌ [Ga(C₃H₁₀N₂)(H₂O)₄]³⁺ + 2 H₂O.", "ωB97M-V": 17.8, "PBE0-D3(BJ)": 19.3, "r²SCAN-D4": 17.6, "LC-ωPBE-D3(BJ)": 20.3, "CCSD(T)": 19.4}, {"member": "Ru", "note": "[Ru(H₂O)₆]³⁺ + C₃H₁₀N₂ ⇌ [Ru(C₃H₁₀N₂)(H₂O)₄]³⁺ + 2 H₂O.", "ωB97M-V": 28.7, "PBE0-D3(BJ)": 31.0, "r²SCAN-D4": 29.7, "LC-ωPBE-D3(BJ)": 31.1}, {"member": "In", "note": "[In(H₂O)₆]³⁺ + C₃H₁₀N₂ ⇌ [In(C₃H₁₁N₂)(OH)(H₂O)₄]³⁺ + H₂O.", "ωB97M-V": 14.8, "PBE0-D3(BJ)": 16.9, "r²SCAN-D4": 16.2, "LC-ωPBE-D3(BJ)": 16.6, "CCSD(T)": 15.3}], "agreement": {"margin": 0.5, "all methods": {"on_each_member's_sign": {"agree": 4, "disagree": 0}, "on_each_pair's_order": {"agree": 6, "disagree": 0}}, "PBE0-D3(BJ) against ωB97M-V": {"on_each_member's_sign": {"agree": 4, "disagree": 0}, "on_each_pair's_order": {"agree": 6, "disagree": 0}, "mean_difference": 1.88, "mean_absolute_difference_as_percent_of_the_mean_size": 9.3, "mean_absolute_difference_in_changes_between_members_as_percent_of_their_mean_size": 6.7}, "r²SCAN-D4 against ωB97M-V": {"on_each_member's_sign": {"agree": 4, "disagree": 0}, "on_each_pair's_order": {"agree": 6, "disagree": 0}, "mean_difference": 1.08, "mean_absolute_difference_as_percent_of_the_mean_size": 5.8, "mean_absolute_difference_in_changes_between_members_as_percent_of_their_mean_size": 16.9}, "LC-ωPBE-D3(BJ) against ωB97M-V": {"on_each_member's_sign": {"agree": 4, "disagree": 0}, "on_each_pair's_order": {"agree": 6, "disagree": 0}, "mean_difference": 2.38, "mean_absolute_difference_as_percent_of_the_mean_size": 11.8, "mean_absolute_difference_in_changes_between_members_as_percent_of_their_mean_size": 7.2}, "CCSD(T) against ωB97M-V": {"on_each_member's_sign": {"agree": 2, "disagree": 0}, "on_each_pair's_order": {"agree": 1, "disagree": 0}, "mean_difference": 1.05, "mean_absolute_difference_as_percent_of_the_mean_size": 6.4, "mean_absolute_difference_in_changes_between_members_as_percent_of_their_mean_size": 36.7}}}, {"quantity": "the product's shortest bond from the centre to that ligand, in Å", "methods_and_checks": ["B3LYP-D4 in C-PCM water, with no outer waters. Each species' form was chosen by ωB97M-V, allowing for outer waters, and so needn't be its lowest without them, or in another method."], "members": [{"member": "Fe", "note": "In [Fe(C₃H₁₁N₂)(OH)(H₂O)₄]³⁺.", "B3LYP-D4": 2.137}, {"member": "Ga", "note": "In [Ga(C₃H₁₀N₂)(H₂O)₄]³⁺.", "B3LYP-D4": 2.026}, {"member": "Ru", "note": "In [Ru(C₃H₁₀N₂)(H₂O)₄]³⁺.", "B3LYP-D4": 2.067}, {"member": "In", "note": "In [In(C₃H₁₁N₂)(OH)(H₂O)₄]³⁺.", "B3LYP-D4": 2.233}]}]}